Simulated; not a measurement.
{"formula": "Cs3BiF6", "space_group": "P2_1/c", "property": "Bader charges", "method": {"name": "r²SCAN, with Bader's analysis of the density", "program": "our DFT code", "known_error": "In our tests on over 100 crystals, our DFT code's and VASP's mean charges of an element differed by 0.01 e in the median, and by about 0.3 e at most, in perchlorates, where our DFT code's match a calculation with all the electrons."}, "notes": ["A Bader charge is not an oxidation state: in a salt it's usually smaller, and in an alloy it also counts how the atoms share the space.", "Our own script averages the atoms' charges, and gives any maximum of the density on a bond between two like atoms of a non-metal or metalloid to those atoms.", "The values leave out spin–orbit coupling.", "The remaining notes are on the crystal's structure and ground state.", "Without spin–orbit coupling, the gap in r²SCAN of a compound of Pb, Bi or Po can be far wider than the real one, as it is in PbTe and Bi₂Te₃.", "With spin–orbit coupling a gap in r²SCAN is usually too narrow, so it needn't be nearer the real one than the gap without."], "caution": "The crystal's structure or ground state is in some doubt; see the notes after the results.", "values": {"mean_charges_e": {"Cs": 0.92, "Bi": 2.21, "F": -0.83}, "mean_basin_volumes_Å3": {"Cs": 37.4, "Bi": 17.7, "F": 18.9}}, "structure": {"cell": {"a": 6.961, "b": 7.217, "c": 12.049, "beta": 125.02}, "sites": [["Cs", "2a", 0, 0, 0], ["Cs", "4e", 0.2322, 0.0459, 0.7477], ["Bi", "2d", 0.5, 0, 0.5], ["F", "4e", 0.1938, 0.1771, 0.4554], ["F", "4e", 0.2631, 0.7464, 0.4331], ["F", "4e", 0.3884, 0.0522, 0.2847]], "relaxed_in": "r²SCAN", "starting_structure": "a calculated one from the Open Quantum Materials Database"}, "ground_state": {"method": "r²SCAN", "program": "our DFT code", "energy_above_hull_meV_per_atom": 7, "magnetic_order": "none"}, "notes_on_the_results": {"notes": ["The remaining notes are on the crystal's structure and ground state.", "The crystal lies 7 meV per atom above another structure of this formula, one built by analogy with a form of Cs₃BiCl₆, in space group C2/c."]}, "run_times": {"this_property": ["Our DFT code, r²SCAN single point with Bader charges (20 atoms, 90 k-points): 25 s on 16 vCPUs (Intel Xeon)."]}}